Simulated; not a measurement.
{"material": "amorphous W₇₇Cu₂₃", "nominal_atomic_percent": {"Cu": 23.0, "W": 77.0}, "how_its_cells_were_made": "The learned potential PET-MAD-S 1.6 cooled 6 melts of about 100 atoms (starting temperature 2700 to 3000 K) at 21 to 190 K/ps, with its pressure corrected to DFT's, to 45% of their starting temperature, and then to 300 K in a few ps. VASP, in r²SCAN at one k-point, without spin, then relaxed each glass's atoms and volume at 0 K. So fast a quench leaves more disorder than a real glass has, and the composition may really crystallise or unmix.", "cell": "Number 5 of 6. One cell's values scatter about the glass's.", "atoms_in_the_cell": {"Cu": 22, "W": 75}, "structure": {"method": "A learned potential's quench, relaxed in r²SCAN by VASP.", "cubic_cell_side_angstrom": 11.438, "positions_angstrom": {"Cu": [[5.79, 2.72, 3.4], [6.73, 9.55, 5.78], [10.99, 5.46, 1.63], [8.21, 8.84, 1.05], [1.12, 7.34, 0.65], [1.4, 10.52, 4.81], [4.56, 0.84, 2.41], [6.23, 7.87, 1.92], [1.56, 8.4, 2.97], [6.03, 9.41, 8.08], [2.91, 8.76, 10.93], [7.7, 2.04, 8.15], [4.32, 7.58, 9.22], [3.14, 10.32, 3.25], [8.21, 11.07, 2.79], [10.9, 8.8, 5.25], [7.3, 1.55, 1.98], [6.62, 7.21, 8.85], [0.09, 6.52, 4.01], [4.23, 9.27, 1.48], [2.69, 6.32, 10.13], [6.16, 10.82, 1.17]], "W": [[5.7, 9.04, 10.8], [0.16, 5.51, 9.91], [10.45, 4.05, 4.55], [1.16, 10.82, 9.63], [4.33, 5.32, 5.29], [8.46, 11.27, 0.18], [9.81, 0.4, 9.38], [1.55, 4.72, 5.21], [5.43, 1.77, 0.14], [7.27, 4.57, 9.07], [6.46, 7.15, 4.44], [1.89, 1.69, 0.21], [10.74, 1.31, 3.81], [5.34, 0.6, 7.37], [6.82, 3.92, 1.02], [0.92, 8.05, 9.5], [5.25, 5.37, 2.58], [9.84, 3.31, 9.03], [3.71, 11.18, 0.02], [8.47, 8.71, 3.75], [0.76, 1.84, 8.52], [3.27, 2.98, 7.04], [8.29, 2.25, 10.96], [3.95, 6.82, 0.89], [9.96, 1.84, 6.65], [4.88, 4.87, 10.87], [9.28, 6.28, 8.59], [8.39, 6.21, 2.23], [11.29, 11.14, 6.78], [1.37, 10.25, 1.09], [2.46, 0.23, 7.09], [2.54, 3.75, 9.53], [2.39, 5.78, 2.91], [7.1, 6.56, 11.25], [8.39, 8.16, 6.98], [6.54, 0.57, 5.0], [3.75, 3.35, 1.4], [6.54, 0.07, 9.74], [5.68, 9.99, 3.55], [2.2, 7.39, 5.33], [9.09, 10.9, 5.19], [11.28, 6.66, 6.77], [1.9, 4.78, 0.43], [1.19, 2.07, 5.54], [8.14, 10.99, 7.55], [2.28, 6.05, 7.63], [11.19, 3.18, 11.27], [4.12, 7.84, 3.56], [8.81, 4.17, 6.64], [7.32, 4.64, 4.18], [4.72, 7.52, 6.63], [4.14, 9.9, 5.77], [3.87, 0.88, 4.91], [10.85, 10.33, 2.97], [10.53, 7.99, 2.19], [3.75, 10.09, 8.85], [9.15, 6.56, 5.11], [3.38, 3.27, 4.0], [6.9, 5.88, 6.73], [10.64, 9.7, 11.28], [1.88, 1.04, 2.79], [0.79, 3.33, 2.59], [4.69, 5.16, 8.11], [8.21, 9.12, 9.77], [8.39, 2.29, 4.49], [10.41, 9.19, 8.32], [5.45, 2.76, 9.16], [9.38, 3.25, 2.04], [9.88, 7.28, 11.09], [9.11, 4.87, 11.25], [1.57, 9.08, 7.18], [5.92, 3.09, 6.11], [3.45, 1.24, 9.39], [10.73, 0.89, 1.08], [0.26, 4.13, 7.41]]}}, "density": {"method": "The volume that VASP's r²SCAN gave after the learned potential's quench.", "known_error": "Against 31 measured amorphous metals it was 3% high on average, and its root-mean-square error in a change was 9%.", "g_per_cm3": 16.8}, "resistivity": {"method": "Calculated by the Kubo–Greenwood formula, in r²SCAN without spin, by our plane-wave PAW DFT code, at 500 eV on a shifted 3×3×3 mesh. The formula's delta function is broadened to a half-width of 0.1 eV at 1/e of its height. The conductivity is averaged over the axes. The structure is VASP's relaxed one, with no thermal motion, so the temperature enters only by the Fermi function. Spin–orbit coupling, localisation beyond the cell, and a real sample's impurities, voids and surfaces are left out.", "known_error": "It narrowly missed our bar on 93 measured amorphous metals with under 40% of Mn, Fe and Co. It was about 10% low on average, and the root-mean-square error of the logarithm was 26% (32% among films), against 53% for one constant. By a split made afterwards, the 71 that are based on transition metals give 21% against 28%, with 83% of clearly different pairs in the right order, where our bar is 85%. All ten that measure over 300 µΩ cm came out at 0.4 to 0.7 of that. Only one of the 93 held nitrogen, and none was a boride or phosphide of an early transition metal.", "cautions": ["Some of these results are doubtful; see the notes after them."], "at_300_k_microohm_cm": 153.0, "at_other_broadenings_microohm_cm": {"0.05 eV": 166.0, "0.2 eV": 145.0, "0.4 eV": 138.0}, "notes_on_the_results": {"cautions": ["In this cell, the program found no broadening at which the conductivity is level at 300 K.", "Among the checked alloys that were calculated at 100 to 200 µΩ cm, one constant did as well as this method (22%), so a small difference from another such alloy may not be real."]}}, "density_of_states": {"method": "Our sums over the same levels, in r²SCAN without spin, by our plane-wave PAW DFT code, each broadened by exp(−x²/s²) with s = 0.15 eV, and counting both spins.", "known_error": "It wasn't checked against measurements. A measured Sommerfeld coefficient is larger than the bare one, by the electrons' coupling to vibrations and spins.", "at_the_fermi_level_per_ev_and_atom": 0.61}, "run_times": ["r²SCAN ground state and Kubo–Greenwood sums in our DFT code (97 atoms): 303 s on 16 vCPUs (AMD EPYC)."]}